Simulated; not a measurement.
{"formula": "Ti4Sn(PO4)6", "space_group": "R-3", "property": "band gap under pressure", "method": {"name": "r²SCAN, from cells of slightly less and more volume with the shape and atoms relaxed, at 0 K", "program": "dft", "known_error": "In our tests of r²SCAN on nine mostly stiff crystals without moments, the gap's dE/d ln V was on average 1.0 eV from the measured one and its dE/dP 7 meV per GPa, though a soft crystal's error per GPa can be many times that."}, "notes": ["The slopes leave out spin–orbit coupling, which can change them.", "The remaining notes are on the crystal's structure and ground state.", "The gap in r²SCAN is typically 20 to 30% too narrow, by our tests."], "caution": "Some of these results are doubtful; see the notes after them.", "values": {"gap_slope_with_pressure_meV_per_GPa": -13.7, "gap_slope_with_log_volume_eV": 0.89, "least_direct_gap_slope_with_log_volume_eV": 0.97, "hydrostatic_bulk_modulus_GPa": 65.2}, "structure": {"cell": {"a": 8.359, "c": 22.544}, "sites": [["Ti", "6c", 0, 0, 0.1492], ["Ti", "6c", 0, 0, 0.3555], ["Sn", "3a", 0, 0, 0], ["P", "18f", 0.0037, 0.2856, 0.7479], ["O", "18f", 0.0102, 0.1855, 0.09], ["O", "18f", 0.0118, 0.8172, 0.194], ["O", "18f", 0.0684, 0.2169, 0.4013], ["O", "18f", 0.0729, 0.2158, 0.697]], "relaxed_in": "r²SCAN", "starting_structure": "a guess, made by putting other elements into another crystal's structure, and relaxing or resizing it with learned potentials"}, "ground_state": {"method": "r²SCAN", "program": "dft", "energy_above_hull_meV_per_atom": 0, "band_gap_eV": 2.9, "band_gap_with_spin_orbit_eV": 2.9, "magnetic_order": "none"}, "notes_on_the_results": {"notes": ["With 2% less and more volume (steps of 0.02 in ln V), and the shape and atoms relaxed, the pressure changes by +1.28 and −1.33 GPa, which is a bulk modulus of 65.2 GPa. Each 1% of volume changes a by 0.48% and c by 0.04%.", "The r²SCAN gap changes by −21 meV when squeezed and by +14 meV when stretched, so dE/d ln V is 0.89 eV and dE/dP is −13.7 meV per GPa.", "The least direct gap changes by −23 meV when squeezed and by +16 meV when stretched, so its dE/d ln V is 0.97 eV and its dE/dP is −14.9 meV per GPa.", "A slope of under 1 eV in the volume is within the method's error, so even its sign is unsure."]}, "run_times": {"this_property": ["r²SCAN relaxation in a fixed cell, 5 runs (35 atoms, 98 k-points): from 20 s (4 steps) to 35 s (7 steps) on 16 vCPUs (AMD EPYC), summing to 2.3 min.", "r²SCAN single point with band energies, 3 runs (35 atoms, 25 k-points, bands at 32 k-points): 10 to 13 s each on 16 vCPUs (AMD EPYC), summing to 34 s.", "Together these used 46 vCPU-minutes."]}}